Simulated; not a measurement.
{"formula": "Hf2ZrNi4Ge4", "space_group": "Immm", "property": "orbital make-up of the electronic states", "method": {"name": "r²SCAN, with Löwdin's projections of the states", "program": "our DFT code", "known_error": "In our tests on 61 crystals, our DFT code and VASP agreed within 0.05 eV on a centre and 1 point on a share nine times in ten, but another choice of orbitals often changes a share by 10 to 60% of itself, and typically moves a centre by 0.1 eV, or by 0.3 for an early metal's d and 0.7 for a metal's p."}, "notes": ["Our DFT code projects the states on free atoms' orbitals, made orthogonal by Löwdin's method, and our own script averages over energy, so counts and shares are approximate.", "A shell's centre is the mean energy of the middle 80% of its filled states, over all its element's atoms, and its marks are the means around their 10% and 90% points. Its count includes its share of the bonds, so a formally empty shell has one too.", "Energies are from the Fermi level, and states are counted down to −12 eV, or −17 for Hf 5d, Zr 4d, Ge 4s and Ge 4p. A shell may have gaps between its marks, so its centre is a mean and needn't be a level. Weight in a distant band can pull a mark far out, and the centre too.", "Densities of states are of both spins, and are converged to about 5%, except beside narrow peaks and in dips. Those at the Fermi level are averaged over about 0.1 eV, so beside a steep edge they take in its tail.", "The rest of the states lies in shells that aren't named, such as most elements' outer s, or in no orbital, as between the atoms. Most metals' empty p shells aren't projected on, so their neighbours' counts and shares take in part of that weight.", "These states are calculated without spin–orbit coupling, which would split Hf 5d."], "structure": {"cell": {"a": 3.894, "b": 6.496, "c": 12.841}, "sites": [["Hf", "4i", 0, 0, 0.3718], ["Zr", "2b", 0, 0.5, 0.5], ["Ni", "8l", 0, 0.2, 0.1775], ["Ge", "4g", 0, 0.3019, 0], ["Ge", "4j", 0.5, 0, 0.2137]], "relaxed_in": "r²SCAN", "starting_structure": "a calculated one from the Open Quantum Materials Database"}, "values": {"filled_shells": {"Hf 5d": {"electrons_per_atom": 3.1, "centre_eV": -3.17, "lower_mark_eV": -8.1, "upper_mark_eV": -0.8}, "Zr 4d": {"electrons_per_atom": 3.2, "centre_eV": -2.64, "lower_mark_eV": -7.0, "upper_mark_eV": -0.5}, "Ni 3d": {"electrons_per_atom": 8.9, "centre_eV": -2.38, "lower_mark_eV": -4.0, "upper_mark_eV": -1.1}, "Ge 4s": {"electrons_per_atom": 1.3, "centre_eV": -9.82, "lower_mark_eV": -11.4, "upper_mark_eV": -5.8}, "Ge 4p": {"electrons_per_atom": 3.1, "centre_eV": -3.99, "lower_mark_eV": -6.6, "upper_mark_eV": -1.3}}, "states_at_the_fermi_level_per_eV_per_atom": 0.27, "mean_states_per_eV_per_atom_in_ranges_from_the_fermi_level": {"−1.5 to 0 eV": 0.62, "−0.3 to 0 eV": 0.23, "0 to 0.3 eV": 0.44, "0 to 1.5 eV": 0.44}, "shares_at_the_fermi_level_percent": {"Ni 3d": 49, "Ge 4p": 19, "Hf 5d": 18, "Zr 4d": 8, "Ge 4s": 2, "the rest": 4}, "states_at_the_fermi_level_per_eV_per_atom_of_its_element": {"Hf 5d": 0.27, "Zr 4d": 0.24, "Ni 3d": 0.36, "Ge 4s": 0.013, "Ge 4p": 0.14}}, "ground_state": {"method": "r²SCAN", "program": "our DFT code", "energy_above_hull_meV_per_atom": 0, "magnetic_order": "none"}, "notes_on_the_results": {"notes": ["Within 1.5 eV of the Fermi level the density of states, per eV and atom and averaged over about 0.1 eV, is highest (1.42) at the lower end of that range. Within 1.5 eV of the Fermi level it is lowest (0.19) at −0.10 eV."]}, "run_times": {"this_property": ["Our DFT code, r²SCAN single point with density of states (11 atoms, 10×10×10 k-mesh, 18×18×18 k-mesh for the density of states): 94 s on 16 vCPUs (AMD EPYC)."]}}